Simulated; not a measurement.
{"formula": "CrPSe3S", "space_group": "C2/m", "property": "dielectric response", "method": {"name": "r²SCAN+rVV10 finite displacements for the vibrations and the Born charges, by forces and Berry phases, and PBEsol+U (U = 2.8 eV on Cr) perturbation theory for the electronic permittivity, at 0 K, in its magnetic order", "program": "dft", "known_error": "In our tests on magnetic insulators, nearly all with a U, PBEsol's electronic permittivity on its own structures was typically 17% above the measured one (17 crystals, whose mean errors ran from 5 to 40%), and in CrN, where it stood in as it does here, both permittivities were about 35% above those of one measured film, but no tested crystal was made of layers or chains."}, "notes": ["The indices and the reflectance, at normal incidence, hold well below the gap and above the vibrations, and the polarisability is by Clausius and Mossotti's relation. A single permittivity is a mean over directions, and the single index and the reflectance follow from the mean electronic permittivity. The principal indices are listed lowest first, and the birefringence is their spread.", "Tensors have x along a and y in the plane of a and b, and a Born tensor is that of the atom at its site's listed position, with a row for each direction of the field. An element's sites are numbered in the structure's order.", "The listed frequencies are harmonic, at Γ and transverse, with each degenerate set given once. Stability away from Γ wasn't calculated.", "The remaining notes are on the crystal's structure and ground state.", "Without a U, the gap in r²SCAN+rVV10 of a compound with moments on an open d shell can be several times too narrow.", "r²SCAN+rVV10 can choose the wrong magnetic order, or give one to a crystal that really has none."], "caution": "Some of these results are doubtful; see the notes after them.", "values": {"static_permittivity": 11.8, "electronic_permittivity": 10.2, "ionic_permittivity": 1.64, "refractive_index": 3.19, "principal_refractive_indices": [2.513, 3.42, 3.531], "birefringence": 1.018, "reflectance_below_the_gap": 0.273, "electronic_polarisability_Å3_per_formula_unit": 24.8, "static_permittivity_tensor": [[15.5, 0, -0.3], [0, 13.4, 0], [-0.3, 0, 6.48]], "electronic_permittivity_tensor": [[12.5, 0, -0.06], [0, 11.7, 0], [-0.06, 0, 6.32]], "born_charges_e": [{"site": "Cr", "mean": 1.8, "tensor": [[1.79, 0, 0.08], [0, 2.77, 0], [-0.4, 0, 0.84]]}, {"site": "P", "mean": 2.6, "tensor": [[4.45, 0, -0.53], [0, 2.75, 0], [-0.19, 0, 0.59]]}, {"site": "Se1", "mean": -1.31, "tensor": [[-2.56, 0, -0.48], [0, -1.19, 0], [-0.28, 0, -0.17]]}, {"site": "Se2", "mean": -1.06, "tensor": [[-1.32, 0.49, 0.33], [0.55, -1.39, 0.25], [0.26, 0.13, -0.48]]}, {"site": "S", "mean": -0.96, "tensor": [[-1.04, 0, 0.28], [0, -1.54, 0], [0.35, 0, -0.3]]}], "infrared_active_frequencies_cm-1": [73, 118, 139, 142, 151, 152, 195, 210, 275, 280, 284, 292, 405, 471, 500], "permittivity_that_each_adds": [0.01, 0.02, 0.14, 0.05, 0.04, 0.01, 0.03, 0.05, 0.12, 0.28, 0.13, 0.18, 0.37, 0.18, 0.04], "other_optical_frequencies_cm-1": [45, 77, 78, 105, 121, 133, 144, 156, 175, 194, 229, 262, 281, 282, 283, 403, 466, 501], "highest_polar_longitudinal_frequency_cm-1": 504}, "structure": {"cell": {"a": 11.434, "b": 7.463, "c": 6.455, "beta": 90.91}, "sites": [["Cr", "4g", 0, 0.2415, 0], ["P", "4i", 0.2004, 0, 0.8383], ["Se", "4i", 0.3976, 0, 0.8061], ["Se", "8j", 0.1334, 0.2438, 0.6947], ["S", "4i", 0.1249, 0, 0.1314]], "relaxed_in": "r²SCAN+rVV10", "starting_structure": "a calculated one from the Open Quantum Materials Database"}, "ground_state": {"method": "r²SCAN+rVV10", "program": "dft", "energy_above_hull_meV_per_atom": 12, "magnetic_order": "antiferromagnetic"}, "notes_on_the_results": {"notes": ["Perturbation theory here doesn't take r²SCAN with spin, so the electronic permittivity is PBEsol+U's, on the same structure. HSE06 gave no electronic permittivity. The response to a field didn't converge with the k-points of our usual mesh, and no finer one was run. So PBEsol stood in for HSE06, with a U of 2.8 eV on Cr. In our tests PBEsol+U's value was 8 to 34% above HSE06's in seven magnets, and 81% in one with a narrow gap, so it doesn't compare well with another crystal's in HSE06.", "Light that passes straight through the layers has indices of 3.420 and 3.531, which differ by 0.111.", "For a field straight across the layers the static permittivity is 6.48. Of the 1.64 that the ions add to the mean permittivity, 0.37 comes from the vibration at 405 cm⁻¹ (kinetic energy 78% P and 16% Se), 0.28 from that at 280 cm⁻¹ (60% S and 37% Cr) and 0.18 from that at 292 cm⁻¹ (78% Cr and 14% Se). The lowest vibration that adds 0.1 or more is at 139 cm⁻¹ (93% Se), and adds 0.14. The polar vibrations' mean frequency, weighted by what each adds and taken over inverse squares, is 250 cm⁻¹. That leaves out those under 139 cm⁻¹, which together add only 0.03.", "The lowest optical vibration's kinetic energy is 94% Se, and the highest one's 56% P and 40% S.", "With so narrow a gap the electronic permittivity can be far off.", "The structure's symmetry forbids piezoelectricity.", "For comparison, the crystal was relaxed again and calculated wholly in PBEsol, with a U of 2.8 eV on Cr, without dispersion forces. Its volume there is 0.1% larger. Its gap on the k-mesh is then 0.58 eV. That gives a mean electronic permittivity of 10.25 and a static one of 11.8, with the lowest vibration at 37 cm⁻¹. That relaxation, and any run in PBEsol with phonons or Berry phases, count in this record's times, but not in its values.", "A separate calculation in HSE06, on the structure that is given, and free to go on to a finer k-mesh, gave a mean electronic permittivity of 7.36."]}, "run_times": {"this_property": ["r²SCAN+rVV10 finite-difference Γ-point phonons with their ground state (24 atoms, 75 k-points, spin-polarised): 17 min on 16 vCPUs (AMD EPYC).", "r²SCAN+rVV10 single point with Berry-phase polarisation, 22 runs (24 atoms, 108 k-points, spin-polarised): 27 s to 2.1 min each on 16 vCPUs (AMD EPYC), summing to 33 min.", "HSE06 single point (24 atoms, 18 k-points, spin-polarised): 60 s on 16 vCPUs (AMD EPYC).", "HSE06 DFPT permittivity and Born charges with their ground state (24 atoms, 18 k-points, spin-polarised): 1.9 h on 32 vCPUs (AMD EPYC).", "PBEsol+U single point (24 atoms, 18 k-points, spin-polarised): 20 s on 4 vCPUs (AMD EPYC).", "PBEsol+U single point, 2 runs (24 atoms, spin-polarised): 18 s (75 k-points) and 25 s (128 k-points) on 16 vCPUs (AMD EPYC).", "PBEsol+U single point with band energies, 4 runs (24 atoms, 75 k-points, spin-polarised): from 23 s (bands at 18 k-points) to 71 s (bands at 105 k-points) on 16 vCPUs (AMD EPYC), summing to 3.0 min.", "PBEsol+U DFPT permittivity and Born charges with their ground state (24 atoms, 75 k-points, 144-point k-mesh for the density and further k-points of its own for the field's response, spin-polarised): 6.4 min on 32 vCPUs (Intel Xeon).", "PBEsol+U relaxation, 2 runs (24 atoms, spin-polarised): 22 s (75 k-points, 2 steps) and 27 s (36 k-points, 8 steps) on 16 vCPUs (AMD EPYC).", "PBEsol+U DFPT Γ-point phonons, permittivity and Born charges with their ground state (24 atoms, 75 k-points, further k-points of its own for the field's response, spin-polarised): 12 min on 16 vCPUs (AMD EPYC).", "Together these used 83 vCPU-hours."]}}